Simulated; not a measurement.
{"formula": "Y2Fe3Si5", "space_group": "P4/mnc", "property": "electric field gradients and quadrupole couplings", "method": {"name": "r²SCAN", "program": "dft", "known_error": "In our tests on 74 crystals, none a known magnet or with a U, 83 quadrupole couplings lay typically 10% from the measured ones, but small ones can be far off, and in four salts with nearly degenerate d orbitals Fe's Mössbauer splittings were mostly 1.6 to 3 times too large."}, "notes": ["The gradients are for atoms at rest. Vzz is the tensor's principal value of largest size. A site's number counts its element's sites in the structure's order.", "The remaining notes are on the crystal's structure and ground state.", "r²SCAN puts the magnetic metals Cr, Fe and Co too low in energy beside many of their compounds, so one that has been made can seem unstable, most of all where that element is among its competing phases.", "r²SCAN can give a metal moments that are too large, or that the real one lacks, and can choose the wrong order."], "caution": "Some of these results are doubtful; see the notes after them.", "values": {"sites": {"Y": {"Vzz_1e21_V_per_m2": 4.32, "asymmetry": 0.45}, "Fe1": {"Vzz_1e21_V_per_m2": 2.8, "asymmetry": 0.14, "Vzz_axis": "at right angles to c"}, "Fe2": {"Vzz_1e21_V_per_m2": 2.24, "asymmetry": 0.36, "Vzz_axis": "at right angles to c"}, "Si1": {"Vzz_1e21_V_per_m2": 3.54, "asymmetry": 0.03}, "Si2": {"Vzz_1e21_V_per_m2": 3.86, "asymmetry": 0.68}, "Si3": {"Vzz_1e21_V_per_m2": -4.24, "asymmetry": 0.44}}}, "structure": {"cell": {"a": 10.304, "c": 5.504}, "sites": [["Y", "8h", 0.0689, 0.2371, 0], ["Fe", "4d", 0, 0.5, 0.25], ["Fe", "8h", 0.3539, 0.6241, 0], ["Si", "4e", 0, 0, 0.2756], ["Si", "8g", 0.1777, 0.6777, 0.25], ["Si", "8h", 0.1785, 0.4802, 0]], "relaxed_in": "r²SCAN", "starting_structure": "a calculated one from the Materials Project"}, "ground_state": {"method": "r²SCAN", "program": "dft", "energy_above_hull_meV_per_atom": 6, "magnetic_order": "antiferromagnetic"}, "notes_on_the_results": {"notes": ["By Löwdin's projections, Fe1's d orbitals hold 7.10 electrons, and dxy + dx²−y² − (dxz + dyz)/2 − dz² is +0.07, with z along the axis of Vzz; Fe2's d orbitals hold 7.09 electrons, and dxy + dx²−y² − (dxz + dyz)/2 − dz² is +0.11, with z along the axis of Vzz. These counts move charge from anions to cations, so they compare only between sites with like neighbours, and to about 0.03 electron. A positive imbalance makes Vzz more positive, but uneven p orbitals, which aren't counted, often outweigh it.", "At Y, Si1, Si2 and Si3, a coarser mesh of k-points may change the gradient by up to a quarter, or by 0.04 × 10²¹ V/m² where it is small.", "The gradients are those of the magnetic state, whose order, uneven filling of the orbitals or slight distortion can give a site a gradient or an asymmetry that the structure's symmetry forbids. Where it makes a site's atoms differ, the largest is given. Vzz runs from +4.12 to +4.32 at Y."]}, "run_times": {"this_property": ["r²SCAN single point with electric field gradients, 2 runs (80 atoms, spin-polarised): 3.6 min (40 k-points) and 9.4 min (90 k-points) on 16 vCPUs (AMD EPYC).", "r²SCAN single point (80 atoms, 80 k-points, spin-polarised): 10 min on 16 vCPUs (AMD EPYC).", "Together these used 6.3 vCPU-hours."]}}